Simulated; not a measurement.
{"formula": "Rb12PaO7", "space_group": "R-3", "property": "a calculation that gave no result", "of": {"calculation": "the spins' linear response", "settings": {"transition": "Curie", "functional": "r2SCAN"}}, "method": {"name": "the spins' linear response, for the crystal as relaxed in r²SCAN+rVV10", "program": "dft"}, "notes": ["The remaining notes are on the crystal's structure and ground state.", "Few compounds of Pa have been made, so a missing competing phase is likelier than usual.", "DFT can miss strong correlation in the 5f bands of protactinium, so the real states at the Fermi level may be quite different.", "Without a U, r²SCAN+rVV10 can turn an insulating oxide or halide with moments into a metal.", "r²SCAN+rVV10 can give a metal moments that are too large, or that the real one lacks, and can choose the wrong order."], "caution": "The crystal's structure or ground state is in some doubt; see the notes after the results.", "structure": {"cell": {"a": 15.892, "c": 10.046}, "sites": [["Rb", "18f", 0.0419, 0.1439, 0.3226], ["Rb", "18f", 0.0757, 0.8096, 0.0049], ["Pa", "3a", 0, 0, 0], ["O", "3b", 0, 0, 0.5], ["O", "18f", 0.0362, 0.1291, 0.8762]], "relaxed_in": "r²SCAN+rVV10", "starting_structure": "a calculated one from the Alexandria database"}, "ground_state": {"method": "r²SCAN+rVV10", "program": "dft", "energy_above_hull_meV_per_atom": 33, "magnetic_order": "ferromagnetic", "kind_of_order_is_decided_in_this_method": false}, "notes_on_the_results": {"notes": ["The calculation in r²SCAN gave no ordering temperature. The response couldn't be completed, as happens where a moment dies on the finer mesh or the state is unstable, so there are no values.", "The remaining notes are on the crystal's structure and ground state.", "The magnetic order is undecided, since a rougher run with opposed spins, which are slight within the atomic spheres, ended near or below parallel spins and wasn't followed up."]}, "run_times": {"this_calculation": ["r²SCAN single point (20 atoms, 3×3×3 k-mesh, spin-polarised, light settings): 6 s on 16 vCPUs (AMD EPYC).", "r²SCAN single point with exchange couplings, stopped by an error (20 atoms, 5×5×5 k-mesh, spin-polarised): 8.6 min on 16 vCPUs (Intel Xeon).", "Together these used 2.3 vCPU-hours."]}}